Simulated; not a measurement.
{"formula": "Rh6IrAl", "space_group": "P4/mmm", "property": "orbital make-up of the electronic states", "method": {"name": "r²SCAN, with Löwdin's projections of the states", "program": "our DFT code", "known_error": "In our tests on 61 crystals, our DFT code and VASP agreed within 0.05 eV on a centre and 1 point on a share nine times in ten, but another choice of orbitals often changes a share by 10 to 60% of itself, and typically moves a centre by 0.1 eV, or by 0.3 for an early metal's d and 0.7 for a metal's p."}, "notes": ["Our DFT code projects the states on free atoms' orbitals, made orthogonal by Löwdin's method, and our own script averages over energy, so counts and shares are approximate.", "A shell's centre is the mean energy of the middle 80% of its filled states, over all its element's atoms, and its marks are the means around their 10% and 90% points. Its count includes its share of the bonds, so a formally empty shell has one too.", "Energies are from the Fermi level, and states are counted down to −12 eV, or −17 for Al 3p. A shell may have gaps between its marks, so its centre is a mean and needn't be a level. Weight in a distant band can pull a mark far out, and the centre too.", "Densities of states are of both spins, and are converged to about 5%, except beside narrow peaks and in dips. Those at the Fermi level are averaged over about 0.1 eV, so beside a steep edge they take in its tail.", "The rest of the states lies in shells that aren't named, such as most elements' outer s, or in no orbital, as between the atoms. Most metals' empty p shells aren't projected on, so their neighbours' counts and shares take in part of that weight.", "These states are calculated without spin–orbit coupling, which would split Ir 5d."], "values": {"filled_shells": {"Rh 4d": {"electrons_per_atom": 8.2, "centre_eV": -3.05, "lower_mark_eV": -5.6, "upper_mark_eV": -0.8}, "Ir 5d": {"electrons_per_atom": 7.7, "centre_eV": -3.81, "lower_mark_eV": -6.0, "upper_mark_eV": -0.9}, "Al 3p": {"electrons_per_atom": 2.1, "centre_eV": -4.02, "lower_mark_eV": -6.4, "upper_mark_eV": -1.4}}, "states_at_the_fermi_level_per_eV_per_atom": 0.76, "mean_states_per_eV_per_atom_in_ranges_from_the_fermi_level": {"−1.5 to 0 eV": 1.23, "−0.3 to 0 eV": 0.78, "0 to 0.3 eV": 0.91, "0 to 1.5 eV": 0.85}, "shares_at_the_fermi_level_percent": {"Rh 4d": 77, "Ir 5d": 16, "Al 3p": 2, "the rest": 5}, "states_at_the_fermi_level_per_eV_per_atom_of_its_element": {"Rh 4d": 0.78, "Ir 5d": 1.0, "Al 3p": 0.1}}, "structure": {"cell": {"a": 3.797, "c": 7.633}, "sites": [["Rh", "1a", 0, 0, 0], ["Rh", "1b", 0, 0, 0.5], ["Rh", "4i", 0, 0.5, 0.2473], ["Ir", "1c", 0.5, 0.5, 0], ["Al", "1d", 0.5, 0.5, 0.5]], "relaxed_in": "r²SCAN", "starting_structure": "a calculated one from the Alexandria database"}, "ground_state": {"method": "r²SCAN", "program": "our DFT code", "energy_above_hull_meV_per_atom": 30, "magnetic_order": "none"}, "notes_on_the_results": {"notes": ["Within 1.5 eV of the Fermi level the density of states, per eV and atom and averaged over about 0.1 eV, is highest (1.75) at −1.25 eV. Within 1.5 eV of the Fermi level it is lowest (0.36) at +1.45 eV."]}, "run_times": {"this_property": ["Our DFT code, r²SCAN single point with density of states (8 atoms, 405 k-points, 2,601-point k-mesh for the density of states): 31 s on 4 vCPUs (AMD EPYC)."]}}